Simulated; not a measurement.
{"formula": "FePt9Al2", "space_group": "P4/mmm", "property": "magnetic moments under pressure", "method": {"name": "r²SCAN, from cells of slightly less and more volume with the shape and atoms relaxed, at 0 K", "program": "dft", "known_error": "In our tests of r²SCAN on three strongly magnetic metals, the net moment's fall with pressure was within 12% of the measured one in two of them, but three times too small in YFe₂, and in 29 crystals whose d ln m/d ln V was 1 or more, another meta-GGA found no magnetic order in half, and typically differed by a factor of two in the rest."}, "notes": ["The values leave out spin–orbit coupling.", "The remaining notes are on the crystal's structure and ground state.", "r²SCAN puts the magnetic metals Cr, Fe and Co too low in energy beside many of their compounds, so one that has been made can seem unstable, most of all where that element is among its competing phases.", "r²SCAN can give a metal moments that are too large, or that the real one lacks, and can choose the wrong order."], "structure": {"cell": {"a": 3.886, "c": 11.677}, "sites": [["Fe", "1a", 0, 0, 0], ["Pt", "1c", 0.5, 0.5, 0], ["Pt", "2e", 0, 0.5, 0.5], ["Pt", "2h", 0.5, 0.5, 0.3337], ["Pt", "4i", 0, 0.5, 0.1667], ["Al", "2g", 0, 0, 0.3334]], "relaxed_in": "r²SCAN", "starting_structure": "a calculated one from the Alexandria database"}, "values": {"log_moment_slope_with_log_volume": 0.26, "hydrostatic_bulk_modulus_GPa": 249}, "ground_state": {"method": "r²SCAN", "program": "dft", "energy_above_hull_meV_per_atom": 10, "magnetic_order": "antiferromagnetic"}, "notes_on_the_results": {"notes": ["With 2% less and more volume (steps of 0.02 in ln V), and the shape and atoms relaxed, in the same magnetic order, the pressure changes by +5.23 and −4.72 GPa, which is a bulk modulus of 249 GPa. Each 1% of volume changes a by 0.33% and c by 0.33%.", "The integral of the spin density's size, which is 0.35 μB per atom, changes by −0.53% when squeezed and by +0.51% when stretched, so d ln m/d ln V is 0.26."]}, "run_times": {"this_property": ["r²SCAN relaxation in a fixed cell, 6 runs (24 atoms, 320 k-points, spin-polarised): from 96 s (1 step) to 3.1 min (3 steps) on 16 vCPUs (Intel Xeon), summing to 14 min."]}}